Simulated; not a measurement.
{"material": "amorphous Al₀.₇Sm₀.₃O₁.₅ on GaN", "family": "amorphous insulators on GaN and silicon carbide", "design": {"channel": "GaN", "host": "Al", "guest": "Sm", "share": 0.3, "nitrogen": 0}, "what": "one cell of amorphous Al₀.₇Sm₀.₃O₁.₅", "formula": "Al32Sm14O69", "method": "Quenched from the melt with the learned potential PET-MAD, which also gave the vibrations, and relaxed with its cell in r²SCAN (our DFT code). The gap with vibrations is from one snapshot, so its difference from the gap at rest is noisy. A gap is at Γ. It passes over one filled level for every 20 anions, and up to as many empty ones that are spread over fewer than ten atoms. Our DFT code is version 0.2.0, and VASP is version 6.6.1, in our patched build r10. PET-MAD gives forces in two ways, as the gradient of its energy and by a quicker direct prediction, which needn't agree with it. This cell was quenched with the gradient, and the glasses in the method's own check against measurements with the direct forces. The optical permittivity is from r²SCAN in VASP.", "check_against_measurements": {"summary": "Barriers for holes were compared with 18 photoemission values from three groups, mostly of simple oxides on GaN. A change of insulator within one group's values was 0.63 eV off, against 1.03 eV for predicting no change, but among the metal oxides alone it was hardly better than predicting no change. Barriers for electrons failed the same check (1.6 eV off, no better than no change), and oxynitrides, the interface's own dipole and the other properties are unchecked.", "properties": {"barrier for holes": {"bar": "missed, with an error in a change of 0.63 eV, where 0.5 was allowed and predicting no change gives 1.03", "least_change_taken_as_resolved": "0.65 eV"}}, "failed": {"barrier for electrons": "an error in a change of 1.63 eV, against a bar of 0.50 and 1.60 for predicting no change"}}, "known_limit": "Against 12 measured cases on GaN and SiC, ten of this method's conduction edges were within about 0.8 eV, as often high as low. MgO's was about 3 eV too low, and that of an oxide of Al and Ti 1.5 eV too high. So a change in the barrier for electrons between insulators was no better than predicting none. Where our DFT code holds a lanthanide's 4f shell in the core, it uses pslibrary's PAW files with an added f projector. That projector was set by agreement with VASP, so a repeat in VASP isn't wholly independent.", "caveats": ["The learned potential treated Sm as Y. DFT has Sm with its 4f shell in the core, so the edges leave out any 4f levels.", "By our own rule, a cell is partly crystallised if its cations' strongest Bragg peak is over half a perfect crystal's. Glassy ones have 0.15 to 0.4 of it, and some lie between.", "The hybrid's gaps of these glasses can miss those of real films by about 2 eV either way. Silica's is 9.9 eV against a measured 8.9 (Afanas'ev and Stesmans, 2000), and MgO's barriers on GaN are 2.3 eV for holes and 0.1 for electrons, against a measured 1.2 and 2.8 (Supardan and colleagues, 2019)."], "quench_ps": 13.8, "partly_crystallised": false, "density_g_cm3": 4.476, "optical_permittivity_zz": 3.027, "gap_ev": {"r2scan": 4.177, "hse06": 5.214, "dielectric_dependent_pbe0": 6.717, "dielectric_dependent_pbe0_with_vibrations": 6.436}, "cations": {"Al": {"anions_around": 4.406, "median_bond_angstrom": 1.792}, "Sm": {"anions_around": 6.643, "median_bond_angstrom": 2.358}}, "largest_force_left_ev_angstrom": 0.018, "structure_from_learned_potential": {"lattice_angstrom": [[11.373, 0.0, 0.0], [0.0, 11.373, 0.0], [0.0, 0.0, 11.373]], "sites_fractional": [["O", 0.7266, 0.1498, 0.2576], ["O", 0.597, 0.3197, 0.3277], ["O", 0.6364, 0.4079, 0.7086], ["O", 0.44, 0.734, 0.9888], ["Al", 0.8401, 0.4778, 0.2443], ["Al", 0.9766, 0.2087, 0.7353], ["Al", 0.3254, 0.4653, 0.4857], ["Al", 0.3064, 0.6341, 0.6762], ["O", 0.1674, 0.1163, 0.0838], ["Sm", 0.7948, 0.684, 0.8608], ["O", 0.3193, 0.2855, 0.251], ["Al", 0.5866, 0.7069, 0.6048], ["Sm", 0.9871, 0.3545, 0.4619], ["O", 0.3332, 0.9124, 0.1213], ["Al", 0.5626, 0.7509, 0.0926], ["Sm", 0.5305, 0.1563, 0.883], ["Al", 0.4687, 0.6287, 0.8661], ["O", 0.0277, 0.1031, 0.839], ["O", 0.0822, 0.9771, 0.5664], ["Al", 0.0264, 0.7441, 0.9806], ["O", 0.1911, 0.1249, 0.4321], ["Al", 0.4542, 0.3633, 0.3007], ["O", 0.8707, 0.4398, 0.6013], ["Al", 0.3806, 0.3889, 0.7566], ["O", 0.5603, 0.8891, 0.1798], ["O", 0.4221, 0.244, 0.7396], ["Al", 0.0989, 0.6254, 0.5495], ["Sm", 0.1808, 0.4447, 0.2129], ["O", 0.239, 0.3748, 0.8141], ["O", 0.9874, 0.9982, 0.3693], ["O", 0.8225, 0.6192, 0.3012], ["O", 0.4599, 0.4553, 0.8803], ["O", 0.2859, 0.4902, 0.0542], ["Al", 0.0668, 0.2051, 0.1611], ["O", 0.9841, 0.7762, 0.3218], ["O", 0.2712, 0.7851, 0.6652], ["O", 0.3632, 0.2428, 0.9865], ["O", 0.8223, 0.225, 0.7221], ["O", 0.1839, 0.7346, 0.0091], ["Al", 0.281, 0.9977, 0.4492], ["Al", 0.7305, 0.2518, 0.3844], ["Al", 0.6331, 0.4447, 0.8603], ["O", 0.095, 0.277, 0.2932], ["Sm", 0.9354, 0.4471, 0.9925], ["O", 0.6741, 0.1982, 0.5171], ["O", 0.0369, 0.7626, 0.5599], ["O", 0.3117, 0.6174, 0.8358], ["O", 0.9732, 0.8626, 0.0664], ["Al", 0.2598, 0.7198, 0.3733], ["O", 0.3672, 0.4855, 0.6352], ["Al", 0.2382, 0.2629, 0.3858], ["Al", 0.3071, 0.8387, 0.9889], ["Sm", 0.7935, 0.5769, 0.4926], ["O", 0.5843, 0.861, 0.6097], ["O", 0.6936, 0.7882, 0.0173], ["O", 0.7309, 0.028, 0.0116], ["O", 0.9871, 0.781, 0.8366], ["O", 0.9939, 0.5021, 0.2149], ["Al", 0.0151, 0.628, 0.311], ["Al", 0.4202, 0.8882, 0.2477], ["O", 0.8104, 0.3967, 0.3723], ["Sm", 0.8378, 0.778, 0.1816], ["O", 0.3831, 0.0146, 0.3273], ["Al", 0.7878, 0.381, 0.714], ["O", 0.2072, 0.8624, 0.405], ["O", 0.033, 0.2158, 0.5925], ["O", 0.2712, 0.9192, 0.8615], ["O", 0.5204, 0.9554, 0.8885], ["Sm", 0.4198, 0.9012, 0.7201], ["O", 0.8106, 0.9925, 0.6061], ["O", 0.6039, 0.0981, 0.713], ["O", 0.9991, 0.5588, 0.4515], ["Al", 0.7326, 0.8744, 0.6582], ["Al", 0.7362, 0.1224, 0.6368], ["O", 0.0872, 0.5441, 0.9129], ["O", 0.7941, 0.4115, 0.1182], ["Al", 0.6622, 0.916, 0.9275], ["O", 0.0146, 0.3402, 0.8121], ["O", 0.7442, 0.7068, 0.6421], ["O", 0.5934, 0.6349, 0.4679], ["O", 0.62, 0.6001, 0.8907], ["Al", 0.1132, 0.457, 0.7866], ["Al", 0.8709, 0.0711, 0.2899], ["Sm", 0.1752, 0.2217, 0.9195], ["Al", 0.032, 0.0982, 0.4841], ["Al", 0.5108, 0.632, 0.334], ["Al", 0.4027, 0.3922, 0.0186], ["O", 0.1881, 0.4057, 0.4356], ["O", 0.412, 0.5083, 0.3547], ["O", 0.8035, 0.4685, 0.8479], ["Sm", 0.3509, 0.1135, 0.1473], ["Al", 0.6605, 0.0226, 0.1641], ["O", 0.383, 0.3088, 0.4593], ["O", 0.2568, 0.6247, 0.5005], ["Al", 0.0462, 0.8687, 0.439], ["O", 0.9362, 0.1276, 0.1541], ["O", 0.0788, 0.3256, 0.0598], ["O", 0.5826, 0.6477, 0.2017], ["O", 0.8908, 0.1849, 0.4095], ["O", 0.7846, 0.9481, 0.2336], ["Al", 0.2249, 0.5937, 0.9588], ["Sm", 0.9269, 0.0236, 0.9939], ["O", 0.7494, 0.8704, 0.8114], ["O", 0.3694, 0.0203, 0.575], ["O", 0.5426, 0.1198, 0.1088], ["Sm", 0.4861, 0.1794, 0.5735], ["O", 0.907, 0.6459, 0.0227], ["O", 0.488, 0.3947, 0.1444], ["Sm", 0.6474, 0.2891, 0.1326], ["Sm", 0.1126, 0.8732, 0.7214], ["O", 0.4761, 0.6816, 0.7117], ["O", 0.1408, 0.5581, 0.6774], ["O", 0.6295, 0.3104, 0.9415], ["O", 0.1715, 0.6309, 0.2831], ["O", 0.4045, 0.7521, 0.3261]]}, "structure_after_r2scan": {"lattice_angstrom": [[11.525, -0.275, -0.063], [-0.275, 11.576, -0.088], [-0.063, -0.088, 11.332]], "sites_fractional": [["O", 0.7159, 0.1497, 0.2504], ["O", 0.5809, 0.3048, 0.3322], ["O", 0.6382, 0.4086, 0.6994], ["O", 0.4432, 0.7329, 0.9915], ["Al", 0.8351, 0.4746, 0.2463], ["Al", 0.968, 0.2045, 0.7288], ["Al", 0.3236, 0.4732, 0.4818], ["Al", 0.3068, 0.633, 0.6779], ["O", 0.1561, 0.1115, 0.0774], ["Sm", 0.799, 0.6856, 0.8655], ["O", 0.317, 0.2881, 0.2479], ["Al", 0.5919, 0.7068, 0.6077], ["Sm", 0.9823, 0.3522, 0.4542], ["O", 0.3324, 0.9063, 0.127], ["Al", 0.5623, 0.7568, 0.0973], ["Sm", 0.5189, 0.1542, 0.8783], ["Al", 0.4712, 0.6286, 0.8658], ["O", 0.0244, 0.1002, 0.8251], ["O", 0.1218, 0.9756, 0.558], ["Al", 0.0327, 0.7499, 0.9945], ["O", 0.2065, 0.1296, 0.433], ["Al", 0.4504, 0.3679, 0.3012], ["O", 0.8735, 0.4346, 0.604], ["Al", 0.3769, 0.39, 0.7484], ["O", 0.5571, 0.8928, 0.1817], ["O", 0.418, 0.2497, 0.7298], ["Al", 0.1023, 0.6332, 0.5512], ["Sm", 0.1795, 0.445, 0.2123], ["O", 0.2357, 0.3766, 0.8005], ["O", 0.9849, 0.0023, 0.386], ["O", 0.83, 0.6144, 0.3041], ["O", 0.4574, 0.4553, 0.8756], ["O", 0.288, 0.4917, 0.0488], ["Al", 0.0635, 0.1986, 0.1597], ["O", 0.985, 0.7745, 0.3274], ["O", 0.274, 0.7792, 0.6696], ["O", 0.359, 0.2483, 0.9853], ["O", 0.8164, 0.2251, 0.7206], ["O", 0.1886, 0.7314, 0.0081], ["Al", 0.2765, 0.9942, 0.4558], ["Al", 0.7229, 0.2469, 0.38], ["Al", 0.6292, 0.4455, 0.8526], ["O", 0.0972, 0.2645, 0.2952], ["Sm", 0.9342, 0.4432, 0.9917], ["O", 0.6742, 0.1924, 0.5145], ["O", 0.042, 0.7673, 0.5637], ["O", 0.316, 0.6167, 0.8364], ["O", 0.9774, 0.8603, 0.0829], ["Al", 0.2588, 0.7202, 0.3688], ["O", 0.3648, 0.4918, 0.6327], ["Al", 0.2379, 0.2685, 0.3828], ["Al", 0.315, 0.8343, 0.9916], ["Sm", 0.7932, 0.5717, 0.4995], ["O", 0.5973, 0.8578, 0.6088], ["O", 0.6921, 0.7893, 0.0192], ["O", 0.7345, 0.0248, 0.0203], ["O", 0.994, 0.7961, 0.8531], ["O", 0.9888, 0.4892, 0.227], ["Al", 0.0087, 0.6262, 0.3132], ["Al", 0.4206, 0.891, 0.2534], ["O", 0.7945, 0.3968, 0.3716], ["Sm", 0.83, 0.7794, 0.1926], ["O", 0.3836, 0.0139, 0.3342], ["Al", 0.7854, 0.3776, 0.7131], ["O", 0.2084, 0.8589, 0.3965], ["O", 0.03, 0.2071, 0.5877], ["O", 0.2828, 0.92, 0.8698], ["O", 0.5298, 0.9489, 0.8892], ["Sm", 0.4343, 0.9, 0.7159], ["O", 0.8116, 0.9994, 0.6154], ["O", 0.5937, 0.0939, 0.7052], ["O", 0.9998, 0.5626, 0.4561], ["Al", 0.7411, 0.8761, 0.6647], ["Al", 0.7281, 0.1194, 0.6354], ["O", 0.0919, 0.5365, 0.9084], ["O", 0.7859, 0.4186, 0.1156], ["Al", 0.667, 0.9157, 0.9312], ["O", 0.0123, 0.336, 0.8057], ["O", 0.7475, 0.7103, 0.6499], ["O", 0.593, 0.6382, 0.4691], ["O", 0.6195, 0.5979, 0.8874], ["Al", 0.1122, 0.454, 0.7791], ["Al", 0.8687, 0.0726, 0.2961], ["Sm", 0.1701, 0.2249, 0.9124], ["Al", 0.0615, 0.0935, 0.4906], ["Al", 0.5099, 0.6396, 0.3356], ["Al", 0.4011, 0.3966, 0.0165], ["O", 0.1876, 0.409, 0.4295], ["O", 0.4115, 0.514, 0.3509], ["O", 0.7999, 0.468, 0.8457], ["Sm", 0.3442, 0.11, 0.1477], ["Al", 0.6584, 0.0242, 0.1647], ["O", 0.3776, 0.3231, 0.4567], ["O", 0.2568, 0.628, 0.4966], ["Al", 0.0522, 0.8676, 0.4384], ["O", 0.934, 0.1183, 0.158], ["O", 0.0747, 0.3197, 0.0624], ["O", 0.5894, 0.6608, 0.2085], ["O", 0.8738, 0.1938, 0.3964], ["O", 0.7769, 0.9507, 0.248], ["Al", 0.2267, 0.5929, 0.9561], ["Sm", 0.9313, 0.0111, 0.9878], ["O", 0.761, 0.878, 0.8192], ["O", 0.3712, 0.0169, 0.5768], ["O", 0.5364, 0.1127, 0.0977], ["Sm", 0.4821, 0.1845, 0.5568], ["O", 0.9183, 0.6436, 0.0269], ["O", 0.4857, 0.4013, 0.1451], ["Sm", 0.6385, 0.2889, 0.1297], ["Sm", 0.1262, 0.879, 0.7309], ["O", 0.4805, 0.6837, 0.7126], ["O", 0.1414, 0.5594, 0.675], ["O", 0.6236, 0.3133, 0.932], ["O", 0.1636, 0.6339, 0.2794], ["O", 0.4047, 0.7533, 0.3262]]}, "run_times": ["r²SCAN and HSE06 on the channel's crystal in our DFT code (4 atoms): 11 s on 16 vCPUs (Intel Xeon).", "melt and quench of the insulator on the channel with PET-MAD, 10 runs (302 atoms): 640 to 1,738 s each on 16 vCPUs (AMD EPYC, Intel Xeon).", "r²SCAN relaxation of the stack in our DFT code, 10 runs (392 atoms): 414 to 1,351 s each on 16 vCPUs (Intel Xeon).", "melt, quench and vibrations of the glass with PET-MAD, on its energy's gradient, 6 runs (115 atoms): 4,129 to 4,262 s each on 4 vCPUs (AMD EPYC).", "r²SCAN relaxation of the glass in our DFT code, 6 runs (115 atoms): 127 to 180 s each on 16 vCPUs (AMD EPYC, Intel Xeon).", "levels of the glass in our DFT code, once with HSE06 and twice with dielectric-dependent PBE0, 6 runs (115 atoms): 174 to 303 s each on 16 vCPUs (AMD EPYC, Intel Xeon)."]}